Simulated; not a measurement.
{"material": "W(110) on ZnWO₄(010) (wolframite structure)", "family": "metal films on oxides and halides", "design": {"metal": "W(110)", "substrate": "ZnWO4(010)"}, "interface": "W(110) on ZnWO₄(010) (wolframite structure)", "metal_structure": "bcc", "model": "A clean film on a clean face, at 0 K. It is strained to a common cell with at least six of its atoms to a layer, and never to a smaller one or a multiple of that, even where the two lattices match, so it usually meets the face at many different sites. The work of adhesion is the work to part them, or twice the metal's surface energy if that is less. The contact angle follows from it by the Young–Dupré equation.", "method": "r²SCAN+rVV10 with PAW at 450 eV, in the DFT code. The learned potential PET-MAD searched for the face's reconstruction and the film's placing, and DFT relaxed the lowest that it found, with the ceramic's lower half held and the film's outer layers rigid. There is no dipole correction. Each material's crystal and surface energy, and an insulator's band edges, were calculated once beforehand, and aren't among this design's timed runs.", "check_against_measurements": {"summary": "The work of adhesion was compared with published wetting, mostly read at second hand (Harding 1970, Ogino 1973, Li 1992, Gladkikh 2015, and others). Nearly all is of liquid drops, whose works were divided by 0.78, the median ratio of the liquids' measured tensions to the calculated surface energies. On 46 pairs, changes were 0.73 J/m² off, against 0.84 for predicting none, but changes of substrate alone were no better than predicting none, and Fe, Co and Ni on silica came out about 1 J/m² too low. So the least change is supported only for a change of metal. A single contact angle, fitted to all pairs, does better, at 0.60. Pairs that reacted in the laboratory were left out, though some are allowed here, such as Ti on MgO. The angle was not scored, and the height and the barrier are unchecked. Three pairs that were found later, on Y₂O₃ and BaTiO₃, were missed by 0.4 to 0.6 J/m², and leave those figures nearly as they are. Only 16 of the listed crystals were compared, so the rest are unchecked, as are films of Sb, Bi and compounds.", "properties": {"work of adhesion": {"bar": "missed, with an error in a change of 0.73 J/m² where at most 0.45 was allowed, and 73% of signs right where 80% were needed", "least_change_taken_as_resolved": "0.8 J/m²"}}, "failed": {"a work of adhesion's change between two substrates": "an error in a change of 0.68 J/m², against a bar of 0.45 and 0.60 for predicting no change"}}, "warnings": ["A barrier below about 1 eV may be no barrier at all, since r²SCAN's Fermi level stops near its own conduction edge, which lies up to 0.8 eV below HSE06's.", "There is no Hubbard U, and no spin unless the metal is a magnet, so electrons that pass to the oxide's cations are poorly described."], "caution": "Some of these results are doubtful; see the notes after them.", "work_of_adhesion_J_per_m2": 1.63, "work_to_part_J_per_m2": 1.63, "work_to_part_before_sides_relax_J_per_m2": 2.93, "work_to_part_by_PET_MAD_J_per_m2": 1.12, "given_back_as_sides_relax_J_per_m2": {"film": 0.07, "ceramic": 1.23}, "contact_angle_degrees": 126, "metal_surface_energy_J_per_m2": 3.91, "ceramic_surface_energy_mean_of_both_faces_J_per_m2": 0.68, "first_layer_above_highest_ceramic_atom_angstrom": 1.65, "first_layer_to_nearest_ceramic_atom": {"W–O": {"least_angstrom": 2.08, "mean_angstrom": 2.28, "film_atoms": 10, "film_atoms_near_the_least": 8, "near_means_within_angstrom": 0.35}, "W–Zn": {"least_angstrom": 2.75, "mean_angstrom": 3.01, "film_atoms": 10, "film_atoms_near_the_least": 8, "near_means_within_angstrom": 0.35}, "W–W": {"least_angstrom": 3.54, "mean_angstrom": 3.75, "film_atoms": 10, "film_atoms_near_the_least": 8, "near_means_within_angstrom": 0.35}}, "in_the_top_angstrom_of_a_cell_of_the_bare_face": "2 O and 1 Zn", "area_angstrom2": 68.5, "film_principal_strains": [0.0209, -0.0508], "angle_as_laid_between_film_shortest_in_plane_bond_and_face_shortest_repeat_degrees": 0.0, "k_mesh": [4, 3, 1], "electron_barrier_with_HSE06_edges_eV": 0.33, "ceramic_HSE06_gap_on_its_mesh_eV": 4.42, "barrier_range_over_the_middle_atoms_eV": 0.38, "barrier_definition": "The bulk's HSE06 conduction edge, lined up on the electrostatic potential at the slab's middle atoms, less the slab's r²SCAN+rVV10 Fermi level. The range is the span of those atoms' line-ups. That span is between single sites of a thin, relaxed slab, and isn't the mean's error. In 173 test designs the innermost atoms alone moved the mean by at most about 0.25 eV.", "bulk_HSE06_and_r2SCAN_edges_seconds_on_16_CPUs": 89, "crystals": ["ZnWO₄ is indexed in P2/c, with a = 4.657 Å, b = 5.696 Å, c = 4.901 Å, β = 90.5°, as DFT relaxed it. It started from the Crystallography Open Database's entry 1520641, which PET-MAD relaxed first."], "structure_relaxed_by_PET_MAD": {"cell_angstrom": [[-4.939, 4.657, 0.0], [-4.825, -9.314, 0.0], [0.0, 0.0, 29.876]], "elements": ["O", "O", "O", "O", "O", "O", "Zn", "Zn", "Zn", "W", "W", "W", "O", "O", "O", "O", "O", "O", "O", "O", "O", "O", "O", "O", "W", "W", "W", "Zn", "Zn", "Zn", "O", "O", "O", "O", "O", "O", "O", "O", "O", "O", "O", "O", "Zn", "Zn", "Zn", "W", "W", "W", "O", "O", "O", "O", "O", "O", "O", "O", "O", "O", "O", "O", "W", "W", "W", "Zn", "Zn", "Zn", "O", "O", "O", "O", "O", "O", "W", "W", "W", "W", "W", "W", "W", "W", "W", "W", "W", "W", "W", "W", "W", "W", "W", "W", "W", "W", "W", "W", "W", "W", "W", "W", "W", "W", "W", "W", "W", "W", "W", "W", "W", "W", "W", "W", "W", "W"], "positions_angstrom": [[-6.979, -3.456, 5.503], [-2.116, 1.201, 5.503], [-2.078, -3.456, 5.503], [-5.219, -1.19, 5.5], [-5.181, -5.847, 5.5], [-5.257, 3.467, 5.5], [-8.53, -4.651, 6.032], [-3.667, 0.006, 6.032], [-3.629, -4.651, 6.032], [-6.1, -2.32, 6.558], [-6.062, -6.977, 6.558], [-6.138, 2.337, 6.558], [-4.554, -8.014, 7.081], [-4.63, 1.3, 7.081], [-4.592, -3.357, 7.081], [-7.611, -1.292, 7.081], [-7.573, -5.949, 7.081], [-2.709, -1.292, 7.081], [-5.187, -1.313, 8.253], [-5.149, -5.97, 8.253], [-5.225, 3.344, 8.253], [-7.023, -3.341, 8.256], [-2.159, 1.316, 8.256], [-2.121, -3.341, 8.256], [-8.555, -2.331, 8.725], [-3.692, 2.326, 8.725], [-3.654, -2.331, 8.725], [-6.126, -0.002, 9.477], [-6.088, -4.659, 9.477], [-1.225, -0.002, 9.477], [-7.817, -1.134, 9.826], [-7.779, -5.79, 9.826], [-2.916, -1.134, 9.826], [-4.36, -8.18, 9.826], [-4.436, 1.134, 9.826], [-4.398, -3.523, 9.826], [-6.835, -3.546, 11.249], [-2.013, 1.157, 11.283], [-1.941, -3.518, 11.252], [-5.339, -1.164, 11.284], [-5.343, -5.774, 11.249], [-5.41, 3.511, 11.252], [-8.55, -4.67, 11.478], [-3.676, -0.004, 11.423], [-3.623, -4.654, 11.478], [-6.063, -2.39, 12.356], [-6.115, -6.93, 12.355], [-1.207, -2.331, 12.358], [-4.553, -8.021, 12.771], [-4.602, 1.258, 12.798], [-4.512, -3.348, 12.857], [-7.624, -1.301, 12.774], [-7.663, -5.972, 12.859], [-2.749, -1.264, 12.798], [-5.257, -1.366, 14.093], [-5.179, -5.91, 13.967], [-5.239, 3.32, 14.002], [-6.995, -3.414, 13.968], [-2.093, 1.356, 14.094], [-2.115, -3.335, 14.003], [-8.558, -2.336, 14.232], [-3.765, 2.141, 14.4], [-3.586, -2.155, 14.4], [-6.316, -0.043, 15.22], [-6.083, -4.661, 15.254], [-1.035, 0.025, 15.22], [-7.851, -1.309, 15.594], [-8.324, -6.164, 16.011], [-2.795, -0.963, 15.542], [-4.33, -8.018, 15.593], [-4.558, 0.953, 15.544], [-3.857, -3.156, 16.012], [-4.925, 0.503, 17.546], [-7.396, 1.346, 17.672], [-7.346, -1.405, 17.585], [-7.265, -4.16, 17.718], [-9.843, 2.385, 17.666], [-9.85, -0.513, 17.72], [-9.768, -3.261, 17.59], [-9.722, -6.015, 17.676], [-12.213, -2.396, 17.661], [-7.365, 4.14, 17.546], [-3.676, 1.372, 19.853], [-6.146, 2.321, 19.861], [-6.125, -0.462, 19.9], [-6.108, -3.247, 19.872], [-8.614, 3.271, 19.855], [-8.572, 0.46, 19.875], [-8.558, -2.336, 19.892], [-8.544, -5.131, 19.875], [-11.009, -1.423, 19.872], [-10.992, -4.209, 19.899], [-4.908, 0.458, 22.141], [-7.366, 1.389, 22.141], [-7.343, -1.405, 22.141], [-7.321, -4.199, 22.141], [-9.824, 2.321, 22.141], [-9.802, -0.474, 22.141], [-9.779, -3.268, 22.141], [-9.756, -6.062, 22.141], [-12.237, -2.336, 22.141], [-7.389, 4.183, 22.141], [-3.69, 1.389, 24.376], [-6.148, 2.321, 24.376], [-6.126, -0.473, 24.376], [-6.103, -3.268, 24.376], [-8.607, 3.252, 24.376], [-8.584, 0.458, 24.376], [-8.561, -2.336, 24.376], [-8.538, -5.13, 24.376], [-11.019, -1.405, 24.376], [-10.996, -4.199, 24.376]]}, "structure_relaxed_by_DFT": {"cell_angstrom": [[-4.939, 4.657, 0.0], [-4.825, -9.314, 0.0], [0.0, 0.0, 29.876]], "elements": ["O", "O", "O", "O", "O", "O", "Zn", "Zn", "Zn", "W", "W", "W", "O", "O", "O", "O", "O", "O", "O", "O", "O", "O", "O", "O", "W", "W", "W", "Zn", "Zn", "Zn", "O", "O", "O", "O", "O", "O", "O", "O", "O", "O", "O", "O", "Zn", "Zn", "Zn", "W", "W", "W", "O", "O", "O", "O", "O", "O", "O", "O", "O", "O", "O", "O", "W", "W", "W", "Zn", "Zn", "Zn", "O", "O", "O", "O", "O", "O", "W", "W", "W", "W", "W", "W", "W", "W", "W", "W", "W", "W", "W", "W", "W", "W", "W", "W", "W", "W", "W", "W", "W", "W", "W", "W", "W", "W", "W", "W", "W", "W", "W", "W", "W", "W", "W", "W", "W", "W"], "positions_angstrom": [[-6.979, -3.456, 5.503], [-2.116, 1.201, 5.503], [-2.078, -3.456, 5.503], [-5.219, -1.19, 5.5], [-5.181, -5.847, 5.5], [-5.257, 3.467, 5.5], [-8.53, -4.651, 6.032], [-3.667, 0.006, 6.032], [-3.629, -4.651, 6.032], [-6.1, -2.32, 6.558], [-6.062, -6.977, 6.558], [-6.138, 2.337, 6.558], [-4.554, -8.014, 7.081], [-4.63, 1.3, 7.081], [-4.592, -3.357, 7.081], [-7.611, -1.292, 7.081], [-7.573, -5.949, 7.081], [-2.709, -1.292, 7.081], [-5.187, -1.313, 8.253], [-5.149, -5.97, 8.253], [-5.225, 3.344, 8.253], [-7.023, -3.341, 8.256], [-2.159, 1.316, 8.256], [-2.121, -3.341, 8.256], [-8.555, -2.331, 8.725], [-3.692, 2.326, 8.725], [-3.654, -2.331, 8.725], [-6.126, -0.002, 9.477], [-6.088, -4.659, 9.477], [-1.225, -0.002, 9.477], [-7.817, -1.134, 9.826], [-7.779, -5.79, 9.826], [-2.916, -1.134, 9.826], [-4.36, -8.18, 9.826], [-4.436, 1.134, 9.826], [-4.398, -3.523, 9.826], [-6.843, -3.539, 11.214], [-2.008, 1.164, 11.229], [-1.952, -3.511, 11.208], [-5.343, -1.161, 11.228], [-5.333, -5.772, 11.214], [-5.399, 3.514, 11.207], [-8.549, -4.667, 11.531], [-3.674, -0.001, 11.468], [-3.624, -4.649, 11.531], [-6.06, -2.382, 12.333], [-6.113, -6.93, 12.334], [-1.204, -2.328, 12.328], [-4.569, -8.024, 12.75], [-4.621, 1.255, 12.757], [-4.531, -3.36, 12.832], [-7.607, -1.292, 12.751], [-7.644, -5.955, 12.835], [-2.728, -1.256, 12.758], [-5.236, -1.351, 14.024], [-5.173, -5.902, 13.932], [-5.242, 3.332, 13.97], [-7.0, -3.415, 13.93], [-2.113, 1.349, 14.026], [-2.106, -3.336, 13.968], [-8.557, -2.332, 14.224], [-3.776, 2.17, 14.382], [-3.572, -2.175, 14.381], [-6.278, -0.053, 15.207], [-6.084, -4.656, 15.242], [-1.074, 0.048, 15.207], [-7.85, -1.299, 15.561], [-8.294, -6.19, 15.979], [-2.81, -0.979, 15.528], [-4.324, -8.024, 15.56], [-4.537, 0.972, 15.529], [-3.879, -3.131, 15.975], [-4.922, 0.498, 17.552], [-7.386, 1.336, 17.664], [-7.358, -1.41, 17.575], [-7.273, -4.161, 17.677], [-9.848, 2.374, 17.657], [-9.844, -0.511, 17.68], [-9.759, -3.262, 17.574], [-9.73, -6.007, 17.664], [-12.207, -2.39, 17.66], [-7.369, 4.145, 17.554], [-3.679, 1.376, 19.829], [-6.146, 2.321, 19.83], [-6.125, -0.472, 19.86], [-6.109, -3.251, 19.837], [-8.614, 3.265, 19.828], [-8.571, 0.454, 19.856], [-8.559, -2.336, 19.856], [-8.546, -5.126, 19.856], [-11.009, -1.421, 19.837], [-10.992, -4.201, 19.861], [-4.906, 0.458, 22.111], [-7.364, 1.389, 22.111], [-7.341, -1.405, 22.111], [-7.318, -4.199, 22.111], [-9.822, 2.321, 22.111], [-9.799, -0.474, 22.111], [-9.776, -3.268, 22.111], [-9.754, -6.062, 22.111], [-12.235, -2.336, 22.111], [-7.387, 4.183, 22.111], [-3.688, 1.389, 24.346], [-6.146, 2.321, 24.346], [-6.123, -0.473, 24.346], [-6.1, -3.268, 24.346], [-8.604, 3.252, 24.346], [-8.581, 0.458, 24.346], [-8.559, -2.336, 24.346], [-8.536, -5.13, 24.346], [-11.017, -1.405, 24.346], [-10.994, -4.199, 24.346]]}, "notes_on_the_results": {"warnings": ["The ceramic's top, from which the height is taken, is at its highest O, and 0.45 Å above the bare face's. Of the atoms in its outer 1 Å, 2 of 6 O have risen by 0.45 Å and 3 of 3 Zn have risen by 0.21 to 0.25 Å. The rest have kept their heights within 0.1 Å.", "The ceramic itself would cleave for less than the work of adhesion, at 1.35 J/m²."]}, "run_times": ["search of a film's placings with PET-MAD (112 atoms): 107 s on 16 vCPUs (AMD EPYC).", "r²SCAN+rVV10 relaxation of a slab, 5 runs (40 to 112 atoms): 21 to 439 s each on 16 vCPUs (AMD EPYC, Intel Xeon).", "r²SCAN+rVV10 levels of a slab (112 atoms): 91 s on 16 vCPUs (AMD EPYC)."]}